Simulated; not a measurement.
{"formula": "C10H11BrClNO3", "space_group": "P2_1", "property": "refractive index and optical absorption", "method": {"name": "r²SCAN+rVV10 by independent particles, moved to HSE06's gap, without excitons, local fields, phonons or spin–orbit coupling", "program": "dft", "known_error": "In our tests on three crystals of molecules or rare-gas atoms the refractive index was 6 to 9% too high, partly because their relaxed cells are denser than the measured ones."}, "notes": ["Local fields, which are strong in a molecule or a molecular ion, would lower the index most along its bonds, and can halve the birefringence, though they hardly changed a carbonate's.", "The onsets rest on HSE06's gap, which is too narrow in such crystals, and leave out excitons, which lower a real edge and so take back much of that error, or reverse it. In our two tests, that gap lay 0.3 and 0.4 eV above the measured edge of absorption.", "Coordinates of k are in the reciprocal axes of the conventional cell.", "The remaining notes are on the crystal's structure and ground state.", "In a crystal of molecules, the gap in r²SCAN+rVV10 was typically 35 to 45% narrower than by G₀W₀ in our tests."], "structure": {"cell": {"a": 8.63, "b": 6.892, "c": 9.043, "beta": 92.43}, "sites": [["C", "2a", 0.0455, 0, 0.2428], ["C", "2a", 0.1087, 0.2062, 0.2436], ["C", "2a", 0.1457, 0.8576, 0.3346], ["C", "2a", 0.1615, 0.7797, 0.0816], ["C", "2a", 0.2356, 0.9829, 0.8617], ["C", "2a", 0.2462, 0.8107, 0.942], ["C", "2a", 0.2637, 0.7966, 0.2236], ["C", "2a", 0.3222, 0.0097, 0.7376], ["C", "2a", 0.3437, 0.6697, 0.8857], ["C", "2a", 0.4192, 0.8593, 0.6992], ["H", "2a", 0.0053, 0.7223, 0.4653], ["H", "2a", 0.0742, 0.5014, 0.7207], ["H", "2a", 0.0597, 0.2832, 0.1467], ["H", "2a", 0.0806, 0.4406, 0.3672], ["H", "2a", 0.1051, 0.6371, 0.0761], ["H", "2a", 0.1591, 0.0969, 0.8973], ["H", "2a", 0.1989, 0.9263, 0.4335], ["H", "2a", 0.2355, 0.2039, 0.2359], ["H", "2a", 0.3211, 0.6613, 0.2551], ["H", "2a", 0.3158, 0.1428, 0.6743], ["H", "2a", 0.3516, 0.9091, 0.2131], ["O", "2a", 0.0444, 0.9259, 0.0943], ["O", "2a", 0.0581, 0.6913, 0.3737], ["O", "2a", 0.067, 0.2996, 0.3761], ["N", "2a", 0.4294, 0.6918, 0.7694], ["Br", "2a", 0.449, 0.3942, 0.4621], ["Cl", "2a", 0.3596, 0.4449, 0.9729]], "relaxed_in": "r²SCAN+rVV10", "starting_structure": "a measured one from the Crystallography Open Database"}, "values": {"refractive_index_at_long_wavelengths": 1.74, "electronic_permittivity": 3.02, "refractive_index_at_589_nm": 1.77, "refractive_index_at_589_nm_by_polarisation": {"at 35° from a": 1.6, "along b": 1.8, "at 33° from c": 1.9}, "birefringence_at_long_wavelengths": 0.262, "birefringence_at_589_nm": 0.291, "abbe_number": 31, "onset_of_direct_absorption_at_1_per_μm_eV": 4.81, "onset_above_band_gap_eV": 0.05, "onset_of_direct_absorption_at_10_per_μm_eV": 4.81, "direct_absorption_at_589_nm_per_μm": 0, "efficiency_of_an_ideal_solar_cell_0.5_μm_thick_by_direct_absorption_percent": 0.0}, "ground_state": {"method": "r²SCAN+rVV10", "program": "dft", "energy_above_hull_meV_per_atom": 297, "magnetic_order": "none"}, "notes_on_the_results": {"notes": ["Every transition is moved up by 0.92 eV, which makes the least direct gap 4.81 eV, as in HSE06. The band gap in HSE06 is 4.76 eV, and without phonons nothing is absorbed between the two.", "The transition across r²SCAN+rVV10's least direct gap, at a point near k = (0.42, 0.33, 0), is weak: its Kane energy 2|p|²/m is 0.74 eV, as a mean over polarisations. That is summed over the 2 transitions within about 0.03 eV of the lowest. The first transition at that point whose mean Kane energy is 1 eV or more lies 0.55 eV higher. But absorption is strong just above that gap, so the transition across the least direct gap doesn't describe the edge.", "The polarisations' onsets lie close together: their spread, from where one reaches 1 per μm to where all do, is 0.05 eV.", "Up to 12 eV, the mean ε₂, smoothed by 0.1 eV, has 6 peaks, of which the lowest in energy and the most prominent are 2.0 at 4.9 eV, 3.0 at 5.4 eV, 2.7 at 6.7 eV and 1.1 at 8.1 eV.", "The remaining notes are on the crystal's structure and ground state.", "Its volume ends 6% smaller than in the measured structure from which it began. The calculation leaves out thermal and zero-point expansion."]}, "run_times": {"this_property": ["HSE06 single point with band energies (54 atoms, 12 k-points, bands at 9 k-points): 37 s on 16 vCPUs (AMD EPYC).", "r²SCAN+rVV10 single point with independent-particle optics (54 atoms, 36 k-points, 18-point k-mesh for the optics, 219 bands, k·p interpolation between the k-points): 39 s on 16 vCPUs (AMD EPYC).", "r²SCAN+rVV10 single point with independent-particle optics (54 atoms, 36 k-points, 1 k-point for the optics, 82 empty bands): 21 s on 16 vCPUs (AMD EPYC).", "Together these used 26 vCPU-minutes."]}}